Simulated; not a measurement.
{"formula": "C4H8CoO7", "space_group": "P-1", "property": "relaxed structure and formation energy", "method": {"name": "r²SCAN+U+rVV10 (U = 2.3 eV on Co)", "program": "dft", "known_error": "On molecular and organic crystals with hydrogen in our tests, none with a Hubbard U, it put 14 formation energies 0.1 eV per atom below their measured enthalpies, and made volumes 5% too small, on average. Its competing phases and elements may have used one too. Put on one zero, their energies agreed within 0.13 meV per atom in nine of ten, but about one magnetic run in fifty ended in another state."}, "notes": ["The hull is built from a list of measured and predicted phases of these elements, in the same method. Most of those were relaxed by a learned potential and then loosely by DFT, which in a few left the potential's cell as it was.", "The energies of the metals with a U, and of O₂, F₂ and Cl₂, each have a shift that is fitted to measured formation enthalpies.", "The formation energy leaves out zero-point energy, which matters with so much hydrogen.", "An organic compound can lie far above the hull and still keep, since its bonds change only over high barriers.", "The groups are judged by their atoms' distances, and leave out bonds to metals.", "A label such as Co1 counts that element's sites, in the structure's order.", "The formation energy is relative to Co's fitted energy, H₂ molecules, graphite and O₂'s fitted energy.", "Our list of phases has no other structure of this formula, so none was compared.", "In our tests on oxides, the gap in r²SCAN with a U missed measured ones by 0.5 eV on average, and was about as often too wide as too narrow.", "r²SCAN+U+rVV10 can choose the wrong magnetic order, or give one to a crystal that really has none."], "caution": "Some of these results are doubtful; see the notes after them.", "values": {"formation_energy_eV_per_atom": -0.917, "energy_above_hull_meV_per_atom": 110, "band_gap_eV": 2.7, "gap_is_direct": false, "least_direct_gap_eV": 2.73, "density_g_per_cm3": 2.07, "volume_Å3_per_atom": 9.11, "magnetic_order": "ferromagnetic", "kind_of_order_is_decided_in_this_method": false, "net_moment_μB_per_formula_unit": 3.0, "covalent_groups_of_non_metals_per_formula_unit": {"C4H2O4": 1, "H2O": 3}, "dimensions_of_bonding": 2, "is_polar": false, "nearest_neighbours_Å": {"H–O": 0.97, "H–C": 1.08, "C–O": 1.26, "Co–O": 2.04}, "neighbours": {"Co1 and Co2": "6 O at 2.04 to 2.17 Å [CoO₆ octahedron, angles 83 to 97°]", "H1 and H4": "1 C at 1.08 to 1.09 Å", "H2, H5 and H6": "1 O at 0.97 to 0.98 Å, facing 1 O at 1.85 to 1.94 Å (O–H···O 147 to 175°)", "H3, H7 and H8": "1 O at 0.98 to 1.00 Å, facing 1 O at 1.61 to 1.74 Å (O–H···O 166 to 171°)", "C1 and C4": "2 O at 1.26 to 1.27 Å (123 to 124° apart) and 1 C at 1.48 to 1.49 Å", "C2 and C3": "1 H at 1.08 to 1.09 Å and 2 C at 1.33 to 1.49 Å (C–C–C 121 to 124°)", "O1, O2 and O6": "1 C at 1.26 to 1.27 Å and 1 Co at 2.06 to 2.10 Å (C–O–Co 128 to 141°)", "O3, O4 and O7": "2 H at 0.97 to 1.00 Å (106° apart) and 1 Co at 2.04 to 2.17 Å", "O5": "1 C at 1.26 Å"}, "lowest_mixture_of_other_formulas": [{"formula": "H2O", "space_group": "R-3", "share_of_atoms": 0.6, "formation_energy_eV_per_atom": -1.085, "structure_is_from": "the Materials Project"}, {"formula": "CoCO3", "space_group": "R-3c", "share_of_atoms": 0.25, "formation_energy_eV_per_atom": -1.506, "structure_is_from": "the Materials Project"}, {"formula": "C", "share_of_atoms": 0.15}], "energy_above_that_mixture_meV_per_atom": 110}, "measured": ["Measured at 167 K: a = 6.879 Å, b = 7.644 Å, c = 8.026 Å, α = 101.51°, β = 112.03° and γ = 92.82° (Bekö et al., Acta Crystallographica C, 2009; COD 2017285). The relaxed volume is 4.0% smaller. In the measured cell, the relaxed fractional coordinates put every atom but H within 0.09 Å of its measured place, and every H within 0.32 Å. A measured place of H is often rough, above all where it was found with X-rays, which hardly see H and put it too near the atom that it is bonded to.", "Measured: volume 9.49 Å³/atom (167 K, diffraction)."], "structure": {"cell": {"a": 6.704, "b": 7.544, "c": 7.995, "alpha": 102.55, "beta": 111.5, "gamma": 91.69}, "sites": [["Co", "1a", 0, 0, 0], ["Co", "1e", 0.5, 0.5, 0], ["H", "2i", 0.0164, 0.4145, 0.2456], ["H", "2i", 0.2763, 0.8305, 0.828], ["H", "2i", 0.2579, 0.2238, 0.33], ["H", "2i", 0.2816, 0.7769, 0.5027], ["H", "2i", 0.3122, 0.0413, 0.8519], ["H", "2i", 0.2952, 0.2592, 0.1572], ["H", "2i", 0.3654, 0.7919, 0.1674], ["H", "2i", 0.41, 0.2599, 0.7103], ["C", "2i", 0.013, 0.3381, 0.8559], ["C", "2i", 0.0808, 0.5574, 0.2855], ["C", "2i", 0.2242, 0.6318, 0.4565], ["C", "2i", 0.2995, 0.5203, 0.595], ["O", "2i", 0.0989, 0.8004, 0.1461], ["O", "2i", 0.2011, 0.3952, 0.9767], ["O", "2i", 0.2116, 0.9434, 0.8491], ["O", "2i", 0.2593, 0.1621, 0.2082], ["O", "2i", 0.2897, 0.3496, 0.5402], ["O", "2i", 0.3686, 0.6056, 0.7652], ["O", "2i", 0.4926, 0.2359, 0.8339]], "relaxed_in": "r²SCAN+U+rVV10 (U = 2.3 eV on Co)", "before_relaxation": {"source": "a measured one from the Crystallography Open Database", "space_group": "P-1", "cell": {"a": 6.879, "b": 7.644, "c": 8.026, "alpha": 101.51, "beta": 112.03, "gamma": 92.82}, "sites": [["Co", "1a", 0, 0, 0], ["Co", "1e", 0.5, 0.5, 0], ["H", "2i", 0.024, 0.43, 0.236], ["H", "2i", 0.247, 0.858, 0.831], ["H", "2i", 0.258, 0.22, 0.318], ["H", "2i", 0.266, 0.758, 0.491], ["H", "2i", 0.291, 0.023, 0.848], ["H", "2i", 0.305, 0.233, 0.184], ["H", "2i", 0.391, 0.772, 0.17], ["H", "2i", 0.437, 0.259, 0.742], ["C", "2i", 0.0176, 0.336, 0.8568], ["C", "2i", 0.0795, 0.561, 0.287], ["C", "2i", 0.2224, 0.634, 0.4549], ["C", "2i", 0.3021, 0.5255, 0.5966], ["O", "2i", 0.096, 0.797, 0.138], ["O", "2i", 0.2056, 0.3872, 0.9695], ["O", "2i", 0.2108, 0.9481, 0.8546], ["O", "2i", 0.2551, 0.1562, 0.214], ["O", "2i", 0.2892, 0.3575, 0.5426], ["O", "2i", 0.377, 0.6109, 0.7664], ["O", "2i", 0.4982, 0.2402, 0.8366]]}}, "notes_on_the_results": {"notes": ["DFT reaches this structure both by itself and after a learned potential has taken the relaxation's first steps. No distortion of lower symmetry was looked for, except any that an order of spins or orbitals brings, so the crystal may be unstable against one.", "Another state ties with parallel spins, which are shown by convention.", "The lowest orders that were compared lie within 1 meV per magnetic atom of each other, so in this method the crystal would order only below about 10 K, if at all, unless other pairs of spins couple more strongly.", "The strongest bonds, judged by their lengths, form layers, and the shortest contact between those is H–O at 1.67 Å. Between atoms other than H it is O–O at 2.65 Å.", "The relaxed crystal is itself among the listed phases, and the Materials Project or the COD lists a sample in its space group.", "The magnetic order is undecided, since the lowest states are too close to rank with confidence.", "Occupations of the d shells' natural orbitals, out of 1 for each spin, with U = 2.3 eV on Co: Co1, majority 1.00 × 3, 0.99 × 2 and minority 1.00, 0.99, 0.12, 0.09, 0.03; Co2, majority 1.00 × 4, 0.99 and minority 0.99 × 2, 0.11, 0.10, 0.03.", "The electrons with a U may settle in several states, and this is the lowest that a search found in this cell.", "The band gap is indirect, from Γ to the zone-boundary point k = (0.5, 0, −0.5). Both edges of the gap belong to the minority spin. The least direct gap within one spin lies at a point near k = (−0.42, 0.27, 0.46). Here k is in the reciprocal axes of the conventional cell."]}, "run_times": {"relaxation_and_ground_state": ["The learned potential PET-OMat, first guess at the structure, which DFT may not use (40 atoms): 14 s on 4 vCPUs (Intel Xeon).", "r²SCAN+U+rVV10 single point, 23 runs: from 8 s (40 atoms, 36 k-points, light settings) to 43 s (80 atoms, 18 k-points, spin-polarised, light settings) on 16 vCPUs (AMD EPYC), summing to 7.6 min.", "r²SCAN+U+rVV10 search for the lowest filling of the orbitals, 3 runs (40 atoms, 8 k-points, spin-polarised, light settings): 25 s to 4.2 min each on 16 vCPUs, summing to 6.2 min.", "r²SCAN+U+rVV10 relaxation, 6 runs (spin-polarised): from 36 s (40 atoms, 18 k-points, 9 steps) to 84 s (80 atoms, 60 k-points, 2 steps) on 16 vCPUs (AMD EPYC), summing to 5.5 min.", "r²SCAN+U+rVV10 single point with band energies, 2 runs (40 atoms, 120 k-points, spin-polarised): 34 s (bands at 37 k-points) and 60 s (bands at 124 k-points) on 16 vCPUs (AMD EPYC).", "Together these used 5.6 vCPU-hours."]}}